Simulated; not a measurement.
{"formula": "Pb4CmF11", "space_group": "R3m", "property": "refractive index and optical absorption", "method": {"name": "r²SCAN by independent particles, moved to HSE06's gap, without excitons, local fields, phonons or spin–orbit coupling", "program": "dft", "known_error": "We have no test on magnets, and in our tests on 54 other crystals with direct gaps over 1.2 eV, it missed the refractive index measured below the gap by 3% on average."}, "notes": ["Spin–orbit coupling, which is left out, narrows the band gap by an estimated 1.16 eV, and may move the onsets by as much.", "The onsets share the error of HSE06's gap. We have no test on such magnets, and in our tests on four magnetic dioxides of actinides HSE06 missed the measured gap by 0.3 eV on average.", "Coordinates of k are in the reciprocal axes of the conventional cell.", "The remaining notes are on the crystal's structure and ground state.", "Nearly all the compounds of Cm from which the hull is built are copies of like elements' compounds, so a missing competing phase is likelier than usual.", "Without spin–orbit coupling, the gap in r²SCAN of a halide of Tl or Pb is typically about 10% too narrow.", "With spin–orbit coupling a gap in r²SCAN is usually too narrow, so it needn't be nearer the real one than the gap without.", "r²SCAN can choose the wrong magnetic order, or give one to a crystal that really has none."], "caution": "The crystal's structure or ground state is in some doubt; see the notes after the results.", "values": {"refractive_index_at_long_wavelengths": 1.79, "electronic_permittivity": 3.2, "refractive_index_at_589_nm": 1.82, "birefringence_at_long_wavelengths": 0.002, "birefringence_at_589_nm": 0.002, "abbe_number": 41, "onset_of_direct_absorption_at_1_per_μm_eV": 6.03, "onset_above_band_gap_eV": 0.21, "onset_of_direct_absorption_at_10_per_μm_eV": 6.22, "direct_absorption_at_589_nm_per_μm": 0, "efficiency_of_an_ideal_solar_cell_0.5_μm_thick_by_direct_absorption_percent": 0.0}, "structure": {"cell": {"a": 4.12, "c": 51.777}, "sites": [["Pb", "3a", 0, 0, 0], ["Pb", "3a", 0, 0, 0.1981], ["Pb", "3a", 0, 0, 0.4002], ["Pb", "3a", 0, 0, 0.5994], ["Cm", "3a", 0, 0, 0.7964], ["F", "3a", 0, 0, 0.0484], ["F", "3a", 0, 0, 0.1058], ["F", "3a", 0, 0, 0.1523], ["F", "3a", 0, 0, 0.2494], ["F", "3a", 0, 0, 0.3516], ["F", "3a", 0, 0, 0.4621], ["F", "3a", 0, 0, 0.5479], ["F", "3a", 0, 0, 0.6494], ["F", "3a", 0, 0, 0.7499], ["F", "3a", 0, 0, 0.844], ["F", "3a", 0, 0, 0.9499]], "relaxed_in": "r²SCAN", "starting_structure": "a guess, made by putting other elements into another crystal's structure, with its cell estimated from like compounds, by learned potentials and a fit to DFT's volumes"}, "ground_state": {"method": "r²SCAN", "program": "dft", "energy_above_hull_meV_per_atom": 33, "magnetic_order": "ferromagnetic", "kind_of_order_is_decided_in_this_method": false}, "notes_on_the_results": {"notes": ["Every transition is moved up by 1.04 eV, which makes the least direct gap 5.91 eV, as in HSE06. The band gap in HSE06 is 5.82 eV, and without phonons nothing is absorbed between the two.", "The transition across r²SCAN's least direct gap, at the zone-boundary point k = (0.5, 0, 0.5), is weak: its Kane energy 2|p|²/m is 0.02 eV, as a mean over polarisations (0.02 across c and 0.03 along c). The first transition at that point whose mean Kane energy is 1 eV or more lies 0.20 eV higher.", "The polarisations' onsets lie close together: their spread, from where one reaches 1 per μm to where all do, is 0.02 eV.", "Up to 13 eV, the mean ε₂, smoothed by 0.1 eV, has peaks of 4.0 at 6.9 eV, 4.8 at 9.6 eV and 3.2 at 11.5 eV.", "In a magnet one shift for all transitions is crude, and those within an ion's own shell, which colour many such crystals, are missing. If p, d or f levels of Pb and Cm form a band edge, spin–orbit coupling mixes them, which can brighten a weak or forbidden transition, though not one that parity forbids. r²SCAN misplaces the f levels of Cm, so the transitions from or to them are unreliable.", "The remaining notes are on the crystal's structure and ground state.", "The crystal's relaxation began in space group Cm with 16 atoms in the primitive cell, and ended within 0.03 Å of the higher symmetry of space group R3m.", "The magnetic order is undecided, since the lowest states are too close to rank with confidence."]}, "run_times": {"this_property": ["HSE06 single point with band energies (16 atoms, 25 k-points, bands at 9 k-points, spin-polarised): 5.5 min on 16 vCPUs (Intel Xeon).", "r²SCAN single point with independent-particle optics, 2 runs (16 atoms, 162 k-points, spin-polarised): 1.7 min (1 k-point for the optics, 45 empty bands) and 15 min (65 empty bands, k·p interpolation between the k-points) on 16 vCPUs (Intel Xeon).", "Together these used 5.8 vCPU-hours."]}}